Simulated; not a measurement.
{"fragment": "Ni(CH3N(CH3)CH2CHN(CH3)CH3)", "formula": "NiC6H15N2", "face": "Ni(111)", "about": "Part of a network of reactions for the thermal atomic layer deposition of Ni on itself. The slab was cut from the crystal at rev-vdW-DF2's lattice (a = 3.497 Å), and is 6.1 Å thick, with its lowest 50% of atoms held. It's a magnet in rev-vdW-DF2, with up to 0.7 μB on an atom, and the learned potentials that proposed its structures take no spin. In rev-vdW-DF2's tests of this slab with Cl, CO and an adatom, a finer k-mesh than the energies' moved an energy of adsorption by up to 0.01 eV (0.8%), a wider cell (where the site was the same) by 0.007 eV (0.4%), and more held layers by 0.01 eV (0.6%), where the percentages are of those energies' mean size. r²SCAN+rVV10 makes the clean slab a stronger magnet than rev-vdW-DF2 does (0.81 μB an atom against 0.65), and can stand apart on it: counted from CH₄ and H₂, it puts a C atom 0.48 eV higher, against at most 0.13 on the pure metals without spin.", "method": "Plane-wave PAW DFT. rev-vdW-DF2 made the structures and vibrations, from starts that learned potentials proposed, and r²SCAN+rVV10, optB88-vdW and RPBE are single points on those structures. optB88-vdW is close kin to rev-vdW-DF2, so their agreement shows little, and RPBE has no dispersion, so it binds large fragments too weakly. A star marks what is adsorbed. Each fragment is alone in its cell on a clean face, where a film that grows is crowded and rough. Energies are electronic, with no zero-point energy unless they say so. The slab is Ni64, with its lowest 32 atoms held, in a cell of 0.85 nm² by 25 Å, with a dipole correction. Its k-mesh is 2×2 shifted for structures and 3×3 shifted for energies, which are extrapolated from a Gaussian smearing of 0.2 eV. Each energy had a search for lower electronic states. rev-vdW-DF2's also tested for a magnet, and the other methods have spin only where it found one. Free molecules and solids were relaxed in rev-vdW-DF2 too, in cells and meshes of their own, and each method has one cutoff for them and the slab. Atoms count as bonded within 1.22 times the sum of their covalent radii plus 0.1 Å, and hollows of different stacking aren't told apart. Wavenumbers are with the slab held still, so by the reduced mass the stretch of a bond to one of its atoms is too low, by up to about half where that atom is much the lighter.", "search": "The learned potential PET-MAD relaxed 112 starts, which were made by docking it at random sites. It then tried 96 changes to the lowest. Another learned potential relaxed 144 more starts. DFT relaxed 5 of the proposed structures.", "known_errors": ["Against 9 binding energies of H, O and small molecules on Ru, Rh and Ir, derived from measurements, the mean absolute error was 0.33 eV (29% of the mean size) in rev-vdW-DF2, 0.49 (43%) in r²SCAN+rVV10, 0.33 (29%) in optB88-vdW and 0.29 (25%) in RPBE. In rev-vdW-DF2, all of them were too strong. RPBE's error is mostly that of NH₃ and two alkanes, which it binds too weakly or not at all. In rev-vdW-DF2, 7 differences between them of over 0.2 eV (0.61 on average) were 25% off, and 100% had the right sign. So rev-vdW-DF2 missed our pass mark (0.2 eV and 25%, with differences under 50% off and 85% right in sign). Trends between faces are barely tested. No measured case had a halogen, a precursor or a large ligand, or was on Mo or a compound.", "In all 26 whole reactions that were checked against tabulated enthalpies (of metal halides, carbonyls and RuO₄), all four methods put the way from the gaseous precursor to the film too far uphill, by a mean 1.6 to 1.9 eV a molecule (47% to 57% of the mean size). Their spread doesn't show this error, and how it's shared among the steps is unknown.", "A random 75 early fragments were searched again, about three times as hard and from another seed. In rev-vdW-DF2 that found a state over 0.1 eV lower (3% of a mean formation energy) in 6 of them, by at most 0.8 eV. The larger ones among them had had about 50 to 65 starts on PET-MAD, where later ones have 112."], "formation_energy_eV": {"reaction": "Ni(solid) + 6 CH4(g) + 2 NH3(g) → Ni(CH3N(CH3)CH2CHN(CH3)CH3)* + 7.5 H2(g)", "rev-vdW-DF2": 5.36, "r²SCAN+rVV10": 6.18, "optB88-vdW": 5.13, "RPBE": 8.06, "range": "2.93 eV, 47% of their mean size (1.05 eV without RPBE)", "signs": "agree"}, "in_rev-vdW-DF2": {"bonded": "Ni to 3 Ni", "bonds_to_the_slab_Å": {"Ni1–Ni(s)": [2.33, 2.34, 2.38]}, "own_bonds_Å": {"C2–N6": 1.45, "N6–C7": 1.44, "Ni1–C11": 2.0, "N6–C11": 1.4, "C11–C13": 1.52, "Ni1–N16": 2.01, "C13–N16": 1.49, "N16–C17": 1.47, "N16–C21": 1.47}, "bader_charge_e": 0.41, "bader_charges_e": {"Ni1": 0.27, "C2": 0.33, "N6": -1.03, "C7": 0.34, "C11": 0.29, "C13": 0.3, "N16": -0.94, "C17": 0.3, "C21": 0.3}, "work_function_eV": {"clean": 5.33, "with_it": 3.27}, "d_band_centre_of_the_bonded_atoms_when_clean_eV": -1.46, "moment_of_the_cell_μB": {"clean": 41.45, "with_it": 41.13}, "largest_move_of_a_slab_atom_Å": 0.03, "wavenumbers_cm-1": "46 48 52 78 86 98 113 118 157 183 194 200 219 255 261 280 299 323 386 418 436 456 495 529 795 826 849 933 991 1003 1026 1031 1057 1079 1095 1111 1116 1157 1206 1231 1239 1303 1312 1352 1378 1387 1395 1404 1407 1417 1419 1423 1430 1439 1440 1442 1447 2625 2741 2825 2869 2875 2962 2966 2971 2972 2983 3013 3019 3029 3032 3044", "poses_and_their_eV_above_it_on_the_structures_mesh": [["Ni to 3 Ni", 0.0], ["Ni to 3 Ni; N to 1 Ni", 0.18], ["Ni to 3 Ni; N to 1 Ni; C to 1 Ni", 0.24]], "structure_Å": "Ni1 0.00 0.00 1.86; C2 -3.11 0.21 3.51; H3 -4.01 0.53 4.05; H4 -2.80 -0.78 3.87; H5 -3.36 0.11 2.42; N6 -2.06 1.20 3.70; C7 -2.45 2.52 3.28; H8 -1.67 3.25 3.52; H9 -3.40 2.80 3.77; H10 -2.63 2.56 2.17; C11 -0.72 0.85 3.51; H12 -0.09 1.75 3.57; C13 -0.16 -0.33 4.30; H14 -0.89 -1.14 4.39; H15 0.21 -0.07 5.32; N16 0.95 -0.81 3.42; C17 2.23 -0.13 3.70; H18 2.60 -0.40 4.71; H19 2.09 0.96 3.64; H20 2.96 -0.42 2.94; C21 1.13 -2.27 3.48; H22 0.19 -2.77 3.19; H23 1.90 -2.56 2.75; H24 1.44 -2.59 4.49; Ni(s) 1.22 0.70 0.00; Ni(s) -0.05 -1.49 0.00; Ni(s) -1.28 0.68 0.02"}, "run_times": ["a search for a fragment's poses with the learned potential PET-MAD (88 atoms): 1,848 s on 16 vCPUs (Intel Xeon).", "relaxations with a learned potential, and not DFT (88 atoms): 27 s on one shared H100.", "rev-vdW-DF2 relaxation of a slab, 6 runs (64 to 88 atoms): 78 to 1,278 s each on 16 vCPUs (AMD EPYC, Intel Xeon).", "rev-vdW-DF2 single point on a slab, with a search for lower electronic states, 3 runs (64 to 88 atoms): 123 to 237 s each on 16 vCPUs (AMD EPYC).", "r²SCAN+rVV10 single point on a slab, with a search for lower electronic states, 2 runs (64 to 88 atoms): 570 to 859 s each on 16 vCPUs (AMD EPYC).", "optB88-vdW single point on a slab, with a search for lower electronic states, 2 runs (64 to 88 atoms): 269 to 463 s each on 16 vCPUs (Intel Xeon).", "RPBE single point on a slab, with a search for lower electronic states, 2 runs (64 to 88 atoms): 187 to 282 s each on 16 vCPUs (Intel Xeon).", "rev-vdW-DF2 force constants of an adsorbate by finite differences in the DFT code, 4 runs (88 atoms): 705 to 1,310 s each on 16 vCPUs (AMD EPYC, Intel Xeon)."]}